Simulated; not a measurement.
{"formula": "BaSrPtZn", "space_group": "R3m", "property": "surface energy and work function", "of": {"face": "(0 0 0 1)", "terminations": ["Ba, with PtZn at 2.14 Å beneath it as cut", "Sr, with PtZn at 1.94 Å beneath it as cut"]}, "method": {"name": "r²SCAN+rVV10 on a slab", "program": "dft", "known_error": "In our r²SCAN tests, work functions were 0.2 eV too low on average and up to 0.7 (37 faces of 16 crystals), and five elements' mean surface energies within 21% of measurement; compounds' are untested."}, "notes": ["The surface stress is rough: in our test on one face of a metal, it went from 0.8 to 1.9 N/m with the mesh and the thickness.", "Layers, chains or molecules can stay where they began, with forces under the limit, so the outer atoms' moves are unsure.", "The cut breaks no bond between nearest neighbours.", "The slab's two sides differ, so its energy and stress are their means, and any pair of numbers is in the order of the terminations.", "The slab is bare and stoichiometric. A learned potential (PET-OMat) chose its cut, and r²SCAN+rVV10 relaxed it from the crystal's own positions, with its middle held. A reconstruction may have been missed, and no other thickness was tried.", "The values leave out spin–orbit coupling."], "structure": {"cell": {"a": 4.448, "c": 24.204}, "sites": [["Ba", "3a", 0, 0, 0], ["Sr", "3a", 0, 0, 0.1686], ["Pt", "3a", 0, 0, 0.7548], ["Zn", "3a", 0, 0, 0.4219]], "relaxed_in": "r²SCAN+rVV10", "starting_structure": "a calculated one from the Alexandria database", "slab": {"atoms": 8, "thickness_A": 16.1, "surface_cell": {"a": 4.45, "b": 4.45, "gamma": 120.0}}}, "values": {"mean_surface_energy_J_per_m2": 0.32, "cleavage_energy_meV_per_A2": 40.0, "work_function_eV": [2.62, 2.69], "mean_tensile_surface_stress_averaged_over_directions_N_per_m": -0.1, "outer_atoms_move_out_from_slab_middle_A": [{"Ba": -0.04}, {"Sr": -0.01}]}, "ground_state": {"method": "r²SCAN+rVV10", "program": "dft", "energy_above_hull_meV_per_atom": 0, "magnetic_order": "none"}, "run_times": {"this_property": ["The learned potential PET-OMat, first guess at the structure, which DFT may not use (4 atoms): 7 s on 4 vCPUs (AMD EPYC).", "The learned potential PET-OMat, screening and relaxations of candidate slabs (at most 112 atoms, 12 faces): 85 s on 16 vCPUs (Intel Xeon).", "r²SCAN+rVV10 relaxation in a fixed cell (8 atoms, 81 k-points, cell with vacuum, 5 steps): 18 s on 16 vCPUs (Intel Xeon).", "r²SCAN+rVV10 single point, 2 runs: 21 s (8 atoms, 169 k-points, cell with vacuum) and 45 s (4 atoms, 1,521 k-points) on 4 vCPUs (AMD EPYC).", "Together these used 32 vCPU-minutes."]}}